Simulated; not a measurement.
{"formula": "Rb3LiPu2Se6", "space_group": "C2/m", "property": "Bader charges", "method": {"name": "r²SCAN+rVV10, with Bader's analysis of the density", "program": "our DFT code", "known_error": "In our tests on over 100 crystals, our DFT code's and VASP's mean charges of an element differed by 0.01 e in the median, and by about 0.3 e at most, in perchlorates, where our DFT code's match a calculation with all the electrons."}, "notes": ["A Bader charge is not an oxidation state: in a salt it's usually smaller, and in an alloy it also counts how the atoms share the space.", "Our own script averages the atoms' charges, and gives any maximum of the density on a bond between two like atoms of a non-metal or metalloid to those atoms.", "The values leave out spin–orbit coupling.", "The remaining notes are on the crystal's structure and ground state.", "A partly filled 5f shell has several states in r²SCAN, and a calculation can end in one that is up to 0.1 eV per atom above the lowest, with another gap and another ranking of the magnetic orders.", "r²SCAN puts the filled 5f levels of plutonium too high and the empty ones too low, so the real gap may be much wider than r²SCAN's.", "r²SCAN+rVV10 can choose the wrong magnetic order, or give one to a crystal that really has none."], "caution": "The crystal's structure or ground state is in some doubt; see the notes after the results.", "structure": {"cell": {"a": 7.391, "b": 12.81, "c": 8.057, "beta": 107.61}, "sites": [["Rb", "2a", 0, 0, 0], ["Rb", "4g", 0, 0.3409, 0], ["Li", "2d", 0, 0.5, 0.5], ["Pu", "4h", 0, 0.1674, 0.5], ["Se", "4i", 0.2207, 0, 0.6865], ["Se", "8j", 0.236, 0.3277, 0.6924]], "relaxed_in": "r²SCAN+rVV10", "starting_structure": "a calculated one from the Alexandria database"}, "values": {"mean_charges_e": {"Rb": 0.79, "Li": 0.91, "Pu": 1.84, "Se": -1.16}, "mean_basin_volumes_Å3": {"Rb": 28.5, "Li": 4.4, "Pu": 20.4, "Se": 38.8}}, "ground_state": {"method": "r²SCAN+rVV10", "program": "our DFT code", "energy_above_hull_meV_per_atom": 45, "magnetic_order": "ferromagnetic", "kind_of_order_is_decided_in_this_method": false}, "notes_on_the_results": {"notes": ["The remaining notes are on the crystal's structure and ground state.", "The ground state's moments on plutonium are the spins alone, without the orbital moments that spin–orbit coupling brings. The real moments on plutonium, and their order, may be quite different, or they may vanish.", "The magnetic order is undecided, since the states that were compared may fill their orbitals differently."]}, "run_times": {"this_property": ["Our DFT code, r²SCAN+rVV10 single point with Bader charges (12 atoms, 108 k-points, spin-polarised): 33 s on 16 vCPUs (AMD EPYC)."]}}